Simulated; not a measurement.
{"formula": "ScMgAu2Si2", "space_group": "P-6m2", "property": "plasma frequency and Fermi velocity", "method": {"name": "r²SCAN", "program": "The DFT code and BoltzTraP2 26.3.1", "known_error": "In our tests on 28 metals, its plasma frequencies missed the measured ones by 13% in the median and were mostly too high, most of all in the magnets Fe and FeSn, at 1.7 and 2.6 times the measured."}, "notes": ["BoltzTraP2 interpolated the bands from 180 irreducible k-points. The sums over the Fermi surface are at 300 K, without spin–orbit coupling. The plasma frequency is Drude's, unscreened. All electrons are taken to have one mean free path λ, which isn't calculated. Correlations that make electrons heavier are left out."], "values": {"plasma_frequency_eV": 4.53, "rms_fermi_velocity_1e5_m_per_s": 6.71, "resistivity_times_mean_free_path_1e-16_ohm_m2": 17.8, "lowest_plasma_frequency_eV": 4.17, "highest_plasma_frequency_eV": 4.71, "resistivity_times_mean_free_path_along_best_axis_1e-16_ohm_m2": 16.8, "resistivity_times_mean_free_path_along_worst_axis_1e-16_ohm_m2": 20.1}, "structure": {"cell": {"a": 4.189, "c": 6.906}, "sites": [["Sc", "1a", 0, 0, 0], ["Mg", "1b", 0, 0, 0.5], ["Au", "2h", "1/3", "2/3", 0.2832], ["Si", "2i", "2/3", "1/3", 0.1978]], "relaxed_in": "r²SCAN", "starting_structure": "a calculated one, made by putting other elements into a structure from the Materials Project or the Crystallography Open Database and relaxing it with the learned potential PET-OMat"}, "ground_state": {"method": "r²SCAN", "program": "dft", "energy_above_hull_meV_per_atom": 0, "magnetic_order": "none"}, "notes_on_the_results": {"notes": ["The plasma frequency is 4.71 eV in the ab plane and 4.17 along c, with a root mean square of 4.53. On their own k-mesh, these sums have 0.31 states per eV and atom at the Fermi level.", "The resistivity times λ is 16.8 × 10⁻¹⁶ Ω m² in the ab plane and 20.1 along c, with a harmonic mean of 17.8."]}, "run_times": {"this_property": ["r²SCAN single point with band energies, 3 runs (6 atoms, 600 k-points): from 26 s (bands at 64 k-points) to 38 s (bands at 180 k-points) on 4 vCPUs (AMD EPYC), summing to 90 s.", "BoltzTraP2, band interpolation and Boltzmann transport, 2 runs (6 atoms, 4 bands): 9 s (180 irreducible k-points) and 10 s (64 irreducible k-points) on 4 vCPUs (Intel Xeon).", "Together these used 7.3 vCPU-minutes."]}}